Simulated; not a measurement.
{"formula": "SrSnO3", "space_group": "R-3", "property": "orbital make-up of the electronic states", "method": {"name": "r²SCAN, with Löwdin's projections of the states", "program": "our DFT code", "known_error": "In our tests on 61 crystals, our DFT code and VASP agreed within 0.05 eV on a centre and 1 point on a share nine times in ten, but another choice of orbitals often changes a share by 10 to 60% of itself, and typically moves a centre by 0.1 eV, or by 0.3 for an early metal's d and 0.7 for a metal's p."}, "notes": ["Our DFT code projects the states on free atoms' orbitals, made orthogonal by Löwdin's method, and our own script averages over energy, so counts and shares are approximate.", "A shell's centre is the mean energy of the middle 80% of its filled states, over all its element's atoms, and its marks are the means around their 10% and 90% points. Its count includes its share of the bonds, so a formally empty shell has one too.", "What a shell has below the lowest energy that is counted, as in the 2s bands of N, O and F, is left out, so its count can be short.", "Energies are from the valence-band top, and states are counted down to −12 eV, or −17 for Sn 5s. A shell may have gaps between its marks, so its centre is a mean and needn't be a level. Weight in a distant band can pull a mark far out, and the centre too.", "The shares of the highest filled and the lowest empty state are means over any states that are degenerate with them. Those within 0.3 eV can differ, since a flatter band nearby can outweigh that state.", "The empty d shell of Sr is projected on for the shares, and not for the counts.", "The d shell of Sr is wide enough to take in part of the neighbours' states, so its weight in the filled states can be too high.", "These states are calculated without spin–orbit coupling, which would split Sn 5p.", "The remaining notes are on the crystal's structure and ground state.", "The gap in r²SCAN is typically 20 to 30% too narrow, by our tests."], "caution": "Some of these results are doubtful; see the notes after them.", "values": {"filled_shells": {"Sn 5s": {"electrons_per_atom": 0.7, "centre_eV": -5.49, "lower_mark_eV": -6.8, "upper_mark_eV": -4.7}, "Sn 5p": {"electrons_per_atom": 0.9, "centre_eV": -2.94, "lower_mark_eV": -3.7, "upper_mark_eV": -1.7}, "O 2p": {"electrons_per_atom": 5.1, "centre_eV": -1.43, "lower_mark_eV": -4.0, "upper_mark_eV": -0.2}}, "shares_within_0.3_eV_of_the_valence_band_top_percent": {"O 2p": 95, "Sr 4d": 1, "the rest": 3}, "shares_within_0.3_eV_of_the_conduction_band_bottom_percent": {"Sn 5s": 22, "O 2p": 16, "Sn 5p": 1, "the rest": 61}, "shares_of_the_highest_filled_state_percent": {"O 2p": 97, "the rest": 3}, "shares_of_the_lowest_empty_state_percent": {"Sn 5s": 21, "O 2p": 13, "the rest": 66}}, "structure": {"cell": {"a": 5.609, "c": 16.193}, "sites": [["Sr", "6c", 0, 0, 0.1337], ["Sn", "6c", 0, 0, 0.3421], ["O", "18f", 0.0144, 0.402, 0.9272]], "relaxed_in": "r²SCAN", "starting_structure": "a calculated one from the Open Quantum Materials Database"}, "ground_state": {"method": "r²SCAN", "program": "our DFT code", "energy_above_hull_meV_per_atom": 64, "magnetic_order": "none"}, "notes_on_the_results": {"notes": ["The rest of the states lies in shells that aren't named, such as most elements' outer s, or in no orbital, as between the atoms. At the conduction-band bottom it is so large that the named shells are a poor description. Most metals' empty p shells aren't projected on, so their neighbours' counts and shares take in part of that weight.", "The remaining notes are on the crystal's structure and ground state.", "The crystal lies 64 meV per atom above another structure of this formula, a measured one (COD 9014162) in space group Pnma."]}, "run_times": {"this_property": ["Our DFT code, r²SCAN single point with density of states, 2 runs (10 atoms, 6×6×6 k-mesh, 12×12×12 k-mesh for the density of states): 11 to 15 s each on 16 vCPUs (AMD EPYC).", "Of these, the runs added for the analysis of the shells (methods run: r²SCAN) used 2.9 vCPU-minutes.", "Of these, the runs added for the analysis of the band edges (methods run: r²SCAN) used 4.0 vCPU-minutes.", "A calculation may also rest on runs that weren't added for it."]}}